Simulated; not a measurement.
{"formula": "Ba3Sc2O5S", "space_group": "P4/mmm", "property": "barrier to an ion's migration", "of": {"ion": "Ba", "charge": 2, "mechanism": "interstitial", "path": "the easiest"}, "method": {"name": "r²SCAN in a supercell, on paths from nudged elastic bands in the learned potential PET-OMat", "program": "The DFT code, with UPET 0.3.1 and ASE 3.30 for the paths", "known_error": "For insulators' own interstitials we have compared only four barriers with measurements, and plain r²SCAN was 0.2 to 0.4 eV too low for F in three fluorites, and 0.06 for Ag in AgBr."}, "notes": ["The barrier is the least energy, above the lowest form of one isolated interstitial, at which the hops that were found join into an endless path. The energy to make the interstitial, its binding to other defects, and zero-point motion are left out.", "The potential's own figures and the hops' lengths come from structures that the learned potential PET-OMat relaxed and DFT didn't. The potential was trained on PBE, and has no notion of charge.", "Within one search, any second potential only recalculates the energies, with no atom moved, and its figures aren't given here.", "An element's sites are numbered in the order in which the structure lists them.", "The search follows a limited number of forms and hops, and can miss a lower path.", "Fixed settings of the search for hops, unless a run says otherwise: BFGS relaxes the defect's forms to 0.015 eV/Å or for 150 steps, whichever comes first. Each hop is first relaxed halfway along, in up to 5 of the roomiest ways past the atoms in between. Only hops that may bear on a barrier, and a few more, get a band, by one of those ways. Another way gets one only if its middle lies below that band's top, so a lower way can be missed. A band starts with 5 to 9 images between its ends, and has springs of 1 eV/Å² and the improved tangent. FIRE moves it to 0.3 eV/Å or for 25 steps, and then, with its top image climbing and looser limits for the others, to 0.04 eV/Å or for 80 steps. A band that passes a resting place is split there. A top image that hasn't settled is then moved on its own, by BFGS. A hop is given up if its ends relax to other places, if over 0.12 eV/Å is left on its top image, or if an atom jumps over 2.2 Å between images. In a larger cell BFGS relaxes each form and saddle to 0.01 eV/Å or for 110 steps, with a saddle kept from moving along its unstable mode, or along its band if none is found. It counts as lost there if its fastest atom's distance to one of its 4 nearest neighbours changes by over 0.3 Å. Any band still running 120 minutes into the search is stopped, and so is any relaxation at 180 minutes.", "Fixed settings of the denser bands in PET-OMat: up to 12 hops that still have no saddle, and may decide the easiest path or the barrier that was asked for, get such bands from two starts, and keep the lower. Those have 7 to 35 images between their ends, whatever number the run has set, and springs of 5 eV/Å². FIRE moves them whole for up to 250 steps, and only then do their top images climb, by BFGS. They are given up 220 minutes into the search, and in this potential the search's other two limits on time are 180 minutes longer than usual.", "Fixed settings of DFT's correction of a hop: it takes up to 10 quasi-Newton steps, which start from the potential's force constants and move no atom over 0.2 Å. They end once the next is predicted to change the energy by under 0.02 eV, or 0.06 after the last that is allowed, and that change is added. A saddle whose first forces reach 0.15 eV/Å (rms) is also tested by a step off it, if any step is left.", "The remaining notes are on the crystal's structure and ground state.", "The gap in r²SCAN is typically 20 to 30% too narrow, by our tests."], "values": {"barrier_eV": 0.12, "path_crosses_the_crystal": "in the ab plane", "hops_calculated_in_DFT": [{"between": "two like forms of the interstitial", "atoms_move_by_Å": [2.0, 1.53, 1.53], "saddle_above_the_lowest_form_eV": 0.12}, {"between": "two like forms of the interstitial", "atoms_move_by_Å": [2.85, 1.55, 1.53], "saddle_above_the_lowest_form_eV": 0.14}], "neighbours_of_the_ion_that_moves_farthest": {"at_the_limiting_saddle": "3 O at 2.62 to 2.78 Å and 2 S at 2.69 to 3.14 Å", "nearest_other_atom_there": "Sc at 2.74 Å", "nearest_O_there_had_they_not_moved": "2.42 to 3.04 Å"}, "by_the_learned_potential_alone": {"barrier_without_size_correction_eV": 0.29, "energies_along_the_limiting_hop_without_size_correction_eV": [0.0, 0.13, 0.27, 0.29, 0.25, 0.11, 0.0], "limiting_hop_bows_by_Å": 0.0}}, "structure": {"cell": {"a": 4.145, "c": 11.433}, "sites": [["Ba", "1a", 0, 0, 0], ["Ba", "2g", 0, 0, 0.3479], ["Sc", "2h", 0.5, 0.5, 0.1733], ["O", "1c", 0.5, 0.5, 0], ["O", "4i", 0, 0.5, 0.1979], ["S", "1d", 0.5, 0.5, 0.5]], "relaxed_in": "r²SCAN", "starting_structure": "a calculated one, made by putting other elements into a structure from the Materials Project or the Crystallography Open Database and relaxing it with the learned potential PET-OMat"}, "ground_state": {"method": "r²SCAN", "program": "dft", "energy_above_hull_meV_per_atom": 0, "magnetic_order": "none"}, "notes_on_the_results": {"notes": ["The supercell has 88 atoms and repeats every 11.7 Å, with the crystal's lattice held. The interstitial is made by adding Ba²⁺, against a uniform background charge, so no polaron goes with it. PET-MAD was tried first, but didn't reach the saddle of a hop that might decide the barrier.", "As the potential relaxes it in this supercell, without DFT, the interstitial is a pair of Ba atoms 3.01 Å apart, in place of one on a site of Ba2.", "The barrier isn't corrected for the strain between the defect and its periodic copies, which is often worth 0.1 eV. The potential's correction, from a cell of 176 atoms (14.1 Å), wasn't applied, since not every form and saddle could be followed into that cell. By a sum over point charges, the charge's interaction with its copies makes the barrier too low by about 0.4 eV divided by the static permittivity, which wasn't calculated.", "On the potential's interstitial and saddle, r²SCAN found forces of 0.11 eV/Å (rms). Relaxing them in r²SCAN moved atoms by up to 0.20 Å. That took 1 step for the interstitial and 1 step for the saddle.", "Of 7 candidate hops, the potential has a finished band for 3. With no correction for the cell's size, it has the limiting hop's top at 0.29 eV. The lowest hop that this calculation left to the potential is one in which the interstitial only turns in place, 2 atoms moving by 2.14 and 2.12 Å, with its top at 0.63 eV. Those with no finished band include one in which 3 atoms move, by 2.93, 1.55 and 1.53 Å, whose roughly relaxed middle lies at 0.78 eV.", "Joining hops into one network in all three directions takes 2.70 eV, by a calculation that rests partly on structures which only the potential PET-MAD relaxed. As the potential PET-MAD relaxes it, the path of the 2.70 eV hop bows 2.2 Å, so there may be other ways between its ends, which weren't followed."]}, "run_times": {"this_property": ["The learned potential PET-MAD, relaxations and nudged elastic bands for an interstitial's hops, then single points of the smaller cell in PET-OMat (89 atoms, at least 16 paths, minima and saddles relaxed again with 177 atoms): 2.7 h on 16 vCPUs (AMD EPYC).", "The learned potential PET-OMat, relaxations and nudged elastic bands for an interstitial's hops, then single points of the smaller cell in PET-MAD (89 atoms, at least 3 paths, minima and saddles relaxed again with 177 atoms): 3.4 min on 16 vCPUs (AMD EPYC).", "The learned potential PET-OMat, finite-difference Hessian to precondition DFT's steps, 3 runs (89 atoms): 53 to 78 s each on 4 vCPUs (AMD EPYC), summing to 3.4 min.", "r²SCAN single point, 6 runs (89 atoms, 1 k-point, charged cell): 28 to 39 s each on 4 vCPUs, summing to 3.4 min.", "Together these used 45 vCPU-hours."]}}